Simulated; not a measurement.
{"material": "amorphous Er₀.₇Zn₀.₃O₁.₃₅ on Si", "family": "amorphous insulators on silicon, germanium and other cubic channels", "design": {"channel": "Si", "host": "Er", "guest": "Zn", "share": 0.3, "nitrogen": 0}, "what": "one periodic stack of amorphous Er₀.₇Zn₀.₃O₁.₃₅ and Si(001), with two interfaces", "formula": "Er36Zn15O85Si88", "method": "A stack is periodic, with two abrupt interfaces on Si(001), and has no native oxide, interlayer, hydrogen or fixed charge. The insulator has just enough extra anions to take the electrons of the faces' cut bonds. The insulator was melted and quenched between the faces by the learned potential PET-MAD, with every mass set to 25 u, under restraints that keep the channel whole, its back bonds free of anions, the anions apart and the film unpolarised. Then r²SCAN relaxed it for up to about eight steps at one k-point, with the channel's inner planes held, and lined up the two sides by the potentials at their atoms. The insulator's edges are medians over 6 cells of the glass alone, which PET-MAD quenched and r²SCAN relaxed. They are from PBE0 with 1/ε∞ of exact exchange, in one snapshot of PET-MAD's zero-point and 300 K vibrations. The channel's edges are HSE06's at r²SCAN's lattice, with the valence edge raised as spin–orbit coupling raises r²SCAN's. The code is our DFT code, but for the channel's lattice and spin–orbit shift and the glass's ε∞, which are VASP's.", "check_against_measurements": {"summary": "This method failed its check, against internal photoemission from one group on 12 channels and photoemission from seven groups on silicon. Between channels, a change in the insulator's conduction edge over the channel's valence edge was 0.68 eV off (root mean square), where 0.5 was allowed and predicting no change gives 0.70. A change of insulator was 0.69 eV off for electrons, against 0.64, and 0.87 for holes, against 0.92. Without silica, both were about twice as far off as predicting no change. Against internal photoemission, the conduction edges of insulators other than silica lay 0.5 eV too low on silicon, on average, and 0.5 eV too high on germanium. Barriers for holes were 0.7 eV too high on average, and Al₂O₃'s and HfO₂'s on silicon 0.9 to 2.3 eV too high. Nine of the alloy channels weren't compared, SiGe among them. The channel's gap, which the barrier for electrons subtracts, is unchecked, as are the density, the permittivity and the bonds.", "properties": {}}, "known_limit": "Where our DFT code holds a lanthanide's 4f shell in the core, it uses pslibrary's PAW files with an added f projector. That projector was set by agreement with VASP, so a repeat in VASP isn't wholly independent.", "caveats": ["The potential feels no long-range field, and it sets where the ions near the interface end up, and so the interface's dipole. Melting eight pairs again in r²SCAN moved their mean barriers by up to 0.7 eV, and the standard errors leave that out.", "A stack has a gap if r²SCAN gives it over 0.3 eV at its one k-point. The others are averaged in, and the mean is unsound if they are the majority.", "The learned potential treated Er as Y. DFT has Er with its 4f shell in the core, so the edges leave out any 4f levels.", "By our own rule, a cell is partly crystallised if its cations' strongest Bragg peak is over half a perfect crystal's. Glassy ones have 0.15 to 0.4 of it, and some lie between.", "The hybrid's gaps of these glasses can miss those of real films by about 2 eV either way. Silica's is 9.9 eV against a measured 8.9 (Afanas'ev and Stesmans, 2000)."], "this_stack": {"electron_barrier_ev": 0.558, "hole_barrier_ev": 3.174, "r2scan_gap_at_one_k_point_ev": 1.037}, "mean_of_all_stacks": {"electron_barrier_ev": 0.82, "hole_barrier_ev": 2.91, "percent_with_a_gap": 100.0}, "partly_crystallised": false, "strongest_bragg_peak_of_the_cations": 0.305, "mean_atom_of_the_channel_faces": {"bonds_to_insulator_anions": 2.0, "bonds_to_insulator_cations": 0.0, "bonds_along_the_face": 0.0, "share_with_under_four_bonds": 0.0}, "largest_force_left_ev_angstrom": 0.348, "quench_ps": 14.1, "structure_from_learned_potential": {"lattice_angstrom": [[10.88, 0.0, 0.0], [0.0, 10.88, 0.0], [0.0, 0.0, 32.404]], "sites_fractional": [["Si", 0.9877, 0.959, 0.4222], ["Si", 0.266, 0.2591, 0.4213], ["Si", 0.0188, 0.5209, 0.4206], ["Si", 0.2299, 0.7268, 0.4242], ["Si", 0.5225, 0.023, 0.4189], ["Si", 0.7379, 0.2223, 0.4242], ["Si", 0.4684, 0.4718, 0.4246], ["Si", 0.7699, 0.765, 0.4177], ["Si", 0.1262, 0.3739, 0.38], ["Si", 0.3808, 0.1302, 0.377], ["Si", 0.1303, 0.8659, 0.3781], ["Si", 0.3731, 0.6204, 0.3812], ["Si", 0.625, 0.3708, 0.3835], ["Si", 0.8808, 0.1168, 0.3818], ["Si", 0.6279, 0.8767, 0.3778], ["Si", 0.8789, 0.6245, 0.3769], ["Si", 0.0, 0.2484, 0.3381], ["Si", 0.2516, 0.0006, 0.337], ["Si", 0.0009, 0.7497, 0.3348], ["Si", 0.2493, 0.499, 0.3366], ["Si", 0.5047, 0.2542, 0.3359], ["Si", 0.7526, 0.0015, 0.3361], ["Si", 0.4985, 0.7483, 0.3378], ["Si", 0.7477, 0.4973, 0.3381], ["Si", 0.125, 0.125, 0.2938], ["Si", 0.375, 0.375, 0.2938], ["Si", 0.125, 0.625, 0.2938], ["Si", 0.375, 0.875, 0.2938], ["Si", 0.625, 0.125, 0.2938], ["Si", 0.875, 0.375, 0.2938], ["Si", 0.625, 0.625, 0.2938], ["Si", 0.875, 0.875, 0.2938], ["Si", 0.0, 0.0, 0.2518], ["Si", 0.25, 0.25, 0.2518], ["Si", 0.0, 0.5, 0.2518], ["Si", 0.25, 0.75, 0.2518], ["Si", 0.5, 0.0, 0.2518], ["Si", 0.75, 0.25, 0.2518], ["Si", 0.5, 0.5, 0.2518], ["Si", 0.75, 0.75, 0.2518], ["Si", 0.125, 0.375, 0.2098], ["Si", 0.375, 0.125, 0.2098], ["Si", 0.125, 0.875, 0.2098], ["Si", 0.375, 0.625, 0.2098], ["Si", 0.625, 0.375, 0.2098], ["Si", 0.875, 0.125, 0.2098], ["Si", 0.625, 0.875, 0.2098], ["Si", 0.875, 0.625, 0.2098], ["Si", 0.0, 0.25, 0.1679], ["Si", 0.25, 0.0, 0.1679], ["Si", 0.0, 0.75, 0.1679], ["Si", 0.25, 0.5, 0.1679], ["Si", 0.5, 0.25, 0.1679], ["Si", 0.75, 0.0, 0.1679], ["Si", 0.5, 0.75, 0.1679], ["Si", 0.75, 0.5, 0.1679], ["Si", 0.125, 0.125, 0.1259], ["Si", 0.375, 0.375, 0.1259], ["Si", 0.125, 0.625, 0.1259], ["Si", 0.375, 0.875, 0.1259], ["Si", 0.625, 0.125, 0.1259], ["Si", 0.875, 0.375, 0.1259], ["Si", 0.625, 0.625, 0.1259], ["Si", 0.875, 0.875, 0.1259], ["Si", 0.9994, 0.0056, 0.0842], ["Si", 0.2462, 0.252, 0.083], ["Si", 0.0006, 0.5028, 0.0834], ["Si", 0.2508, 0.7479, 0.0823], ["Si", 0.4993, 0.0045, 0.0841], ["Si", 0.7452, 0.2536, 0.0824], ["Si", 0.4991, 0.5044, 0.0814], ["Si", 0.7465, 0.7515, 0.0842], ["Si", 0.1268, 0.3827, 0.0396], ["Si", 0.3742, 0.1283, 0.0417], ["Si", 0.1283, 0.8841, 0.0434], ["Si", 0.379, 0.6315, 0.036], ["Si", 0.6274, 0.384, 0.038], ["Si", 0.8754, 0.1309, 0.041], ["Si", 0.6254, 0.8813, 0.0423], ["Si", 0.8733, 0.6293, 0.0427], ["Si", 0.9752, 0.279, 0.0002], ["Si", 0.2742, 0.9806, 0.9995], ["Si", 0.983, 0.777, 0.0053], ["Si", 0.2715, 0.4853, 0.994], ["Si", 0.4781, 0.273, 0.0003], ["Si", 0.7714, 0.9851, 0.0006], ["Si", 0.4916, 0.7815, 0.9955], ["Si", 0.7733, 0.4956, 0.9954], ["Er", 0.7424, 0.8098, 0.9266], ["Er", 0.2311, 0.6791, 0.5633], ["O", 0.885, 0.7408, 0.8834], ["O", 0.7188, 0.7126, 0.7873], ["O", 0.1875, 0.47, 0.5434], ["Zn", 0.8872, 0.1526, 0.7973], ["Er", 0.0564, 0.6582, 0.6679], ["Er", 0.8213, 0.0372, 0.707], ["O", 0.9123, 0.4379, 0.5508], ["Er", 0.1178, 0.1028, 0.9084], ["Er", 0.7594, 0.4957, 0.7744], ["O", 0.246, 0.3917, 0.8099], ["Er", 0.5638, 0.0882, 0.5169], ["Er", 0.5686, 0.7005, 0.5027], ["O", 0.1983, 0.7938, 0.701], ["O", 0.1563, 0.3015, 0.6509], ["O", 0.3698, 0.0918, 0.5313], ["O", 0.0449, 0.1628, 0.5598], ["O", 0.8563, 0.8302, 0.7064], ["Zn", 0.4057, 0.2192, 0.9084], ["O", 0.6355, 0.9841, 0.7381], ["O", 0.1985, 0.8878, 0.5506], ["Zn", 0.2284, 0.6548, 0.742], ["Er", 0.3772, 0.425, 0.5195], ["Er", 0.3121, 0.4313, 0.6533], ["O", 0.2498, 0.4944, 0.717], ["O", 0.2193, 0.5093, 0.9466], ["O", 0.8686, 0.8692, 0.9865], ["Er", 0.6055, 0.4921, 0.8996], ["O", 0.226, 0.6276, 0.6305], ["Zn", 0.1213, 0.3641, 0.9315], ["Er", 0.061, 0.898, 0.7432], ["O", 0.2081, 0.0136, 0.8594], ["Zn", 0.514, 0.2744, 0.5871], ["Zn", 0.0049, 0.2358, 0.6792], ["O", 0.4322, 0.8221, 0.6087], ["O", 0.7056, 0.72, 0.615], ["O", 0.0281, 0.2293, 0.956], ["O", 0.9075, 0.2576, 0.6295], ["Er", 0.2945, 0.4771, 0.8683], ["O", 0.771, 0.2822, 0.7992], ["Er", 0.8374, 0.8368, 0.8237], ["O", 0.4528, 0.8702, 0.8218], ["O", 0.1267, 0.6204, 0.4357], ["O", 0.7223, 0.2951, 0.8925], ["O", 0.3622, 0.3672, 0.4412], ["Er", 0.5414, 0.1528, 0.7142], ["Er", 0.0276, 0.9805, 0.6009], ["O", 0.2275, 0.9771, 0.7742], ["O", 0.2151, 0.1783, 0.4588], ["Zn", 0.6012, 0.8355, 0.5879], ["O", 0.531, 0.5014, 0.7682], ["Er", 0.5913, 0.2683, 0.8329], ["O", 0.6667, 0.3766, 0.6077], ["Zn", 0.6934, 0.8062, 0.7342], ["O", 0.3791, 0.879, 0.9871], ["Er", 0.2632, 0.9949, 0.4861], ["O", 0.5175, 0.7568, 0.7198], ["O", 0.0385, 0.8091, 0.8058], ["Zn", 0.5437, 0.963, 0.8576], ["O", 0.6917, 0.4893, 0.841], ["O", 0.9284, 0.3512, 0.7171], ["O", 0.4583, 0.9818, 0.4618], ["O", 0.2042, 0.0351, 0.6298], ["O", 0.0343, 0.6772, 0.5355], ["Er", 0.0493, 0.3388, 0.5896], ["O", 0.4026, 0.4052, 0.592], ["O", 0.5858, 0.8871, 0.5338], ["O", 0.2174, 0.0325, 0.9576], ["O", 0.7356, 0.5567, 0.9514], ["Er", 0.3726, 0.3747, 0.7559], ["O", 0.701, 0.8976, 0.8689], ["O", 0.1727, 0.6504, 0.8562], ["O", 0.9833, 0.7795, 0.6205], ["Er", 0.2377, 0.837, 0.8303], ["O", 0.8004, 0.2615, 0.4676], ["Zn", 0.8205, 0.8191, 0.6469], ["O", 0.7093, 0.197, 0.6815], ["Zn", 0.5569, 0.5795, 0.7115], ["O", 0.0135, 0.202, 0.8374], ["Er", 0.0783, 0.4161, 0.7533], ["O", 0.8741, 0.3847, 0.9875], ["Er", 0.7363, 0.3784, 0.5224], ["Er", 0.3721, 0.7526, 0.6659], ["Er", 0.4229, 0.9078, 0.7543], ["Er", 0.9247, 0.1154, 0.5116], ["O", 0.4211, 0.6149, 0.5459], ["Er", 0.8742, 0.6302, 0.5777], ["Er", 0.5575, 0.551, 0.5979], ["O", 0.7549, 0.1739, 0.5434], ["O", 0.8352, 0.9965, 0.6368], ["Zn", 0.0444, 0.6335, 0.8072], ["O", 0.938, 0.5265, 0.6337], ["O", 0.7038, 0.7058, 0.4565], ["O", 0.0469, 0.981, 0.4692], ["O", 0.5004, 0.527, 0.47], ["O", 0.4563, 0.6038, 0.8687], ["O", 0.6867, 0.5788, 0.5427], ["O", 0.0488, 0.7212, 0.9658], ["Er", 0.2033, 0.1666, 0.8111], ["O", 0.0502, 0.6237, 0.7416], ["O", 0.8749, 0.8646, 0.434], ["Er", 0.8833, 0.362, 0.8567], ["O", 0.5323, 0.1209, 0.8774], ["O", 0.0299, 0.0676, 0.7015], ["O", 0.399, 0.0161, 0.6983], ["O", 0.7247, 0.0154, 0.9535], ["O", 0.4652, 0.3642, 0.8769], ["O", 0.399, 0.2852, 0.6928], ["Er", 0.2376, 0.1324, 0.6889], ["Er", 0.7396, 0.1543, 0.6114], ["O", 0.4758, 0.2104, 0.7787], ["O", 0.3771, 0.3786, 0.9861], ["Zn", 0.0326, 0.8421, 0.5159], ["O", 0.5197, 0.2147, 0.9563], ["O", 0.2347, 0.2623, 0.8963], ["O", 0.3338, 0.7198, 0.7812], ["O", 0.9188, 0.9445, 0.5443], ["O", 0.0127, 0.4505, 0.8963], ["O", 0.1887, 0.2407, 0.7482], ["O", 0.5419, 0.3057, 0.5253], ["O", 0.9575, 0.471, 0.4623], ["O", 0.7238, 0.5298, 0.7094], ["O", 0.5658, 0.7525, 0.9536], ["Zn", 0.0428, 0.5079, 0.5107], ["Er", 0.799, 0.4036, 0.6647], ["Zn", 0.6629, 0.1566, 0.923], ["Er", 0.3514, 0.9983, 0.5889], ["O", 0.8894, 0.9957, 0.7757], ["Er", 0.0401, 0.6406, 0.907], ["O", 0.6291, 0.1198, 0.4394], ["O", 0.4677, 0.5718, 0.6599], ["Er", 0.5188, 0.6664, 0.8104], ["O", 0.9482, 0.4868, 0.8045], ["O", 0.5408, 0.1036, 0.5957], ["O", 0.2703, 0.7917, 0.4668]]}, "structure_after_r2scan": {"lattice_angstrom": [[10.88, 0.0, 0.0], [0.0, 10.88, 0.0], [0.0, 0.0, 32.404]], "sites_fractional": [["Si", 0.9839, 0.9619, 0.4246], ["Si", 0.2669, 0.257, 0.4203], ["Si", 0.0208, 0.5216, 0.4202], ["Si", 0.2295, 0.7286, 0.4217], ["Si", 0.5215, 0.0256, 0.4195], ["Si", 0.7373, 0.2236, 0.4266], ["Si", 0.4645, 0.4729, 0.4244], ["Si", 0.7664, 0.7667, 0.4189], ["Si", 0.1257, 0.3729, 0.3801], ["Si", 0.3822, 0.1305, 0.3763], ["Si", 0.1261, 0.8701, 0.3787], ["Si", 0.3725, 0.6203, 0.3801], ["Si", 0.6252, 0.3721, 0.385], ["Si", 0.88, 0.1194, 0.3835], ["Si", 0.6254, 0.8774, 0.3786], ["Si", 0.8771, 0.6257, 0.3782], ["Si", 0.9993, 0.248, 0.3381], ["Si", 0.2509, 0.0007, 0.337], ["Si", 0.9994, 0.7499, 0.3352], ["Si", 0.2485, 0.4975, 0.3363], ["Si", 0.5064, 0.2553, 0.3359], ["Si", 0.7524, 0.0019, 0.3369], ["Si", 0.499, 0.7486, 0.3374], ["Si", 0.748, 0.498, 0.3384], ["Si", 0.125, 0.125, 0.2938], ["Si", 0.375, 0.375, 0.2938], ["Si", 0.125, 0.625, 0.2938], ["Si", 0.375, 0.875, 0.2938], ["Si", 0.625, 0.125, 0.2938], ["Si", 0.875, 0.375, 0.2938], ["Si", 0.625, 0.625, 0.2938], ["Si", 0.875, 0.875, 0.2938], ["Si", 0.0, 0.0, 0.2518], ["Si", 0.25, 0.25, 0.2518], ["Si", 0.0, 0.5, 0.2518], ["Si", 0.25, 0.75, 0.2518], ["Si", 0.5, 0.0, 0.2518], ["Si", 0.75, 0.25, 0.2518], ["Si", 0.5, 0.5, 0.2518], ["Si", 0.75, 0.75, 0.2518], ["Si", 0.125, 0.375, 0.2098], ["Si", 0.375, 0.125, 0.2098], ["Si", 0.125, 0.875, 0.2098], ["Si", 0.375, 0.625, 0.2098], ["Si", 0.625, 0.375, 0.2098], ["Si", 0.875, 0.125, 0.2098], ["Si", 0.625, 0.875, 0.2098], ["Si", 0.875, 0.625, 0.2098], ["Si", 0.0, 0.25, 0.1679], ["Si", 0.25, 0.0, 0.1679], ["Si", 0.0, 0.75, 0.1679], ["Si", 0.25, 0.5, 0.1679], ["Si", 0.5, 0.25, 0.1679], ["Si", 0.75, 0.0, 0.1679], ["Si", 0.5, 0.75, 0.1679], ["Si", 0.75, 0.5, 0.1679], ["Si", 0.125, 0.125, 0.1259], ["Si", 0.375, 0.375, 0.1259], ["Si", 0.125, 0.625, 0.1259], ["Si", 0.375, 0.875, 0.1259], ["Si", 0.625, 0.125, 0.1259], ["Si", 0.875, 0.375, 0.1259], ["Si", 0.625, 0.625, 0.1259], ["Si", 0.875, 0.875, 0.1259], ["Si", 0.0032, 0.0008, 0.0834], ["Si", 0.2475, 0.2499, 0.083], ["Si", 0.9996, 0.5032, 0.0824], ["Si", 0.2515, 0.7466, 0.081], ["Si", 0.5025, 0.0, 0.0839], ["Si", 0.7469, 0.2503, 0.0832], ["Si", 0.4986, 0.502, 0.0814], ["Si", 0.7492, 0.7485, 0.0834], ["Si", 0.1258, 0.3791, 0.0393], ["Si", 0.3762, 0.1233, 0.0424], ["Si", 0.1275, 0.8784, 0.0398], ["Si", 0.3787, 0.6255, 0.0343], ["Si", 0.6253, 0.3762, 0.0394], ["Si", 0.8753, 0.1256, 0.0415], ["Si", 0.6258, 0.8741, 0.0409], ["Si", 0.8704, 0.6252, 0.0395], ["Si", 0.9735, 0.2743, 0.0012], ["Si", 0.2849, 0.9747, 0.9995], ["Si", 0.9784, 0.7732, 0.0006], ["Si", 0.2693, 0.4778, 0.9928], ["Si", 0.4778, 0.2675, 0.0007], ["Si", 0.7691, 0.9829, 0.0005], ["Si", 0.496, 0.7703, 0.9929], ["Si", 0.7646, 0.4818, 0.9953], ["Er", 0.7246, 0.8378, 0.9227], ["Er", 0.2258, 0.6658, 0.5641], ["O", 0.8566, 0.7594, 0.8796], ["O", 0.6854, 0.7263, 0.7898], ["O", 0.1851, 0.4721, 0.5412], ["Zn", 0.8565, 0.1852, 0.7853], ["Er", 0.0452, 0.6468, 0.6688], ["Er", 0.7954, 0.0381, 0.7067], ["O", 0.9018, 0.4347, 0.5525], ["Er", 0.1264, 0.1047, 0.9142], ["Er", 0.724, 0.5117, 0.7785], ["O", 0.2299, 0.4, 0.8105], ["Er", 0.55, 0.0786, 0.5188], ["Er", 0.5674, 0.6922, 0.5047], ["O", 0.1818, 0.7925, 0.7019], ["O", 0.1438, 0.302, 0.6501], ["O", 0.358, 0.0829, 0.5321], ["O", 0.0275, 0.1608, 0.564], ["O", 0.8255, 0.8356, 0.7096], ["Zn", 0.3936, 0.2399, 0.9112], ["O", 0.614, 0.9916, 0.7384], ["O", 0.2069, 0.8701, 0.5482], ["Zn", 0.2062, 0.6504, 0.7425], ["Er", 0.372, 0.4268, 0.5178], ["Er", 0.2999, 0.4291, 0.6538], ["O", 0.2337, 0.496, 0.7155], ["O", 0.2194, 0.5009, 0.9446], ["O", 0.8647, 0.8697, 0.9828], ["Er", 0.5717, 0.5362, 0.9021], ["O", 0.2126, 0.6214, 0.6311], ["Zn", 0.1015, 0.3704, 0.93], ["Er", 0.0392, 0.9066, 0.7399], ["O", 0.152, 0.0235, 0.856], ["Zn", 0.4871, 0.2647, 0.5862], ["Zn", 0.9939, 0.2355, 0.6792], ["O", 0.4172, 0.8214, 0.6122], ["O", 0.6913, 0.7102, 0.6156], ["O", 0.0265, 0.2257, 0.9562], ["O", 0.8896, 0.2493, 0.6305], ["Er", 0.2741, 0.4907, 0.8686], ["O", 0.7369, 0.3094, 0.7942], ["Er", 0.8101, 0.857, 0.8202], ["O", 0.4197, 0.8883, 0.8187], ["O", 0.1277, 0.6223, 0.4346], ["O", 0.7305, 0.2487, 0.8803], ["O", 0.359, 0.368, 0.4413], ["Er", 0.5236, 0.1629, 0.7192], ["Er", 0.9986, 0.9913, 0.6121], ["O", 0.1981, 0.9819, 0.7724], ["O", 0.2199, 0.1704, 0.4569], ["Zn", 0.5848, 0.8304, 0.5903], ["O", 0.5036, 0.5158, 0.7706], ["Er", 0.575, 0.2888, 0.8366], ["O", 0.657, 0.37, 0.6086], ["Zn", 0.6604, 0.8155, 0.7353], ["O", 0.3862, 0.8711, 0.9853], ["Er", 0.2597, 0.9897, 0.4844], ["O", 0.4873, 0.758, 0.7213], ["O", 0.0077, 0.8204, 0.8014], ["Zn", 0.517, 0.9825, 0.8526], ["O", 0.6738, 0.4882, 0.8479], ["O", 0.9144, 0.3367, 0.7192], ["O", 0.4554, 0.9881, 0.4627], ["O", 0.1902, 0.0334, 0.6302], ["O", 0.0233, 0.6717, 0.5427], ["Er", 0.0297, 0.3345, 0.5921], ["O", 0.3896, 0.4035, 0.5931], ["O", 0.5737, 0.8798, 0.5355], ["O", 0.2418, 0.0341, 0.9563], ["O", 0.7121, 0.5254, 0.951], ["Er", 0.3508, 0.3799, 0.7566], ["O", 0.6771, 0.921, 0.8654], ["O", 0.1424, 0.6615, 0.8543], ["O", 0.9678, 0.7817, 0.6285], ["Er", 0.2006, 0.8495, 0.8282], ["O", 0.7934, 0.2596, 0.4717], ["Zn", 0.7994, 0.8111, 0.6499], ["O", 0.6885, 0.2011, 0.6831], ["Zn", 0.5383, 0.5799, 0.7119], ["O", 0.996, 0.2568, 0.8149], ["Er", 0.051, 0.4079, 0.7596], ["O", 0.8725, 0.3777, 0.9869], ["Er", 0.7254, 0.3647, 0.5267], ["Er", 0.3517, 0.7407, 0.6658], ["Er", 0.3835, 0.9112, 0.7522], ["Er", 0.9135, 0.103, 0.5167], ["O", 0.4172, 0.6079, 0.5473], ["Er", 0.8606, 0.6209, 0.5804], ["Er", 0.548, 0.5406, 0.5983], ["O", 0.7412, 0.1637, 0.5463], ["O", 0.8017, 0.9938, 0.6388], ["Zn", 0.015, 0.6461, 0.8023], ["O", 0.9223, 0.5183, 0.636], ["O", 0.698, 0.7113, 0.4583], ["O", 0.0392, 0.9852, 0.4724], ["O", 0.4921, 0.5295, 0.4704], ["O", 0.4244, 0.6251, 0.8651], ["O", 0.6792, 0.5691, 0.5446], ["O", 0.0375, 0.7224, 0.9586], ["Er", 0.1776, 0.18, 0.8112], ["O", 0.0299, 0.6117, 0.7402], ["O", 0.8705, 0.8671, 0.4351], ["Er", 0.8606, 0.3721, 0.8537], ["O", 0.5011, 0.1364, 0.8755], ["O", 0.0114, 0.0601, 0.6948], ["O", 0.3815, 0.0334, 0.7015], ["O", 0.7174, 0.0192, 0.9538], ["O", 0.4509, 0.3897, 0.8826], ["O", 0.3831, 0.2897, 0.6937], ["Er", 0.2246, 0.1404, 0.688], ["Er", 0.7129, 0.1556, 0.6134], ["O", 0.4631, 0.2287, 0.7804], ["O", 0.3761, 0.3719, 0.9853], ["Zn", 0.0358, 0.8426, 0.5264], ["O", 0.5164, 0.2116, 0.9558], ["O", 0.2193, 0.2659, 0.8931], ["O", 0.2989, 0.7317, 0.7817], ["O", 0.9159, 0.9406, 0.5527], ["O", 0.9931, 0.4545, 0.8942], ["O", 0.1784, 0.246, 0.7475], ["O", 0.529, 0.3017, 0.5267], ["O", 0.9604, 0.4702, 0.4619], ["O", 0.7015, 0.518, 0.7121], ["O", 0.5642, 0.7394, 0.9481], ["Zn", 0.0317, 0.5076, 0.5123], ["Er", 0.7828, 0.3938, 0.6686], ["Zn", 0.6488, 0.1527, 0.9198], ["Er", 0.331, 0.9878, 0.5882], ["O", 0.8711, 0.0173, 0.7723], ["Er", 0.0039, 0.6472, 0.9011], ["O", 0.629, 0.1197, 0.44], ["O", 0.455, 0.5687, 0.6593], ["Er", 0.4807, 0.687, 0.8071], ["O", 0.9136, 0.505, 0.804], ["O", 0.5228, 0.0971, 0.5956], ["O", 0.2756, 0.7951, 0.4632]]}, "definitions": "The barrier for holes is the channel's valence edge less the insulator's, and that for electrons is the insulator's conduction edge less the channel's. By our own rule, the glass's valence edge passes over one filled level for every 20 anions, which in oxides usually puts it 0.2 to 0.7 eV under the highest, and with nitrogen can put it further. Its conduction edge passes over up to as many empty levels that are spread over fewer than ten atoms.", "run_times": ["r²SCAN and HSE06 on the channel's crystal in our DFT code (8 atoms): 26 s on 16 vCPUs (Intel Xeon).", "melt, quench and vibrations of the glass with PET-MAD, 6 runs (108 atoms): 1,760 to 2,204 s each on 4 vCPUs (AMD EPYC).", "r²SCAN relaxation of the glass in our DFT code, 6 runs (108 atoms): 135 to 1,040 s each on 16 vCPUs (AMD EPYC, Intel Xeon).", "levels of the glass in our DFT code, once with HSE06 and twice with dielectric-dependent PBE0, 6 runs (108 atoms): 291 to 541 s each on 16 vCPUs (AMD EPYC, Intel Xeon).", "melt and quench of the insulator on the channel with PET-MAD, 10 runs (224 atoms): 713 to 1,513 s each on 16 vCPUs (AMD EPYC, Intel Xeon).", "r²SCAN relaxation of the stack in our DFT code, 10 runs (224 atoms): 163 to 412 s each on 16 vCPUs (AMD EPYC, Intel Xeon)."]}